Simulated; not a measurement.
{"formula": "CdSiAsP", "space_group": "I2_12_12_1", "property": "electric field gradients and quadrupole couplings", "method": {"name": "r²SCAN", "program": "dft", "known_error": "In our tests on 74 crystals, 83 quadrupole couplings of various elements lay typically 10% from the measured ones, and within 25% four times in five, though small ones can be far off."}, "notes": ["The gradients are for atoms at rest. Vzz is the tensor's principal value of largest size. A coupling is the size of eQVzz/h, for the isotope's tabulated quadrupole moment Q (Stone, IAEA, INDC(NDS)-0833, 2021).", "The remaining notes are on the crystal's structure and ground state.", "The gap in r²SCAN is typically 20 to 30% too narrow, by our tests."], "caution": "Some of these results are doubtful; see the notes after them.", "values": {"sites": {"Cd": {"Vzz_1e21_V_per_m2": 6.21, "asymmetry": 0.29}, "Si": {"Vzz_1e21_V_per_m2": -0.2, "asymmetry": 0.67}, "As": {"Vzz_1e21_V_per_m2": -12.4, "asymmetry": 0.89, "Vzz_axis": "at 85° to its shortest bond (to Si)", "isotope": "75As", "quadrupole_coupling_size_MHz": 93.2, "highest_NQR_line_MHz": 52.4}, "P": {"Vzz_1e21_V_per_m2": -5.52, "asymmetry": 0.74}}}, "structure": {"cell": {"a": 5.765, "b": 5.845, "c": 10.705}, "sites": [["Cd", "4c", 0, 0.25, 0.1172], ["Si", "4c", 0, 0.25, 0.6209], ["As", "4a", 0.2882, 0, 0.25], ["P", "4b", 0.25, 0.5486, 0]], "relaxed_in": "r²SCAN", "starting_structure": "a calculated one, made by putting other elements into a structure from the Materials Project or the Crystallography Open Database and relaxing it with the learned potential PET-OMat"}, "ground_state": {"method": "r²SCAN", "program": "dft", "energy_above_hull_meV_per_atom": 6, "magnetic_order": "none"}, "notes_on_the_results": {"notes": ["By Löwdin's projections, As's p orbital along the axis of Vzz holds 1.60 electrons, and the two across it 1.22 each on average. These counts move charge from anions to cations, so they compare only between sites with like neighbours, and to about 0.03 electron. They can explain a change of tens of percent in a gradient, but no smaller one.", "Where the asymmetry is near 1, Vzz's sign and axis say little."]}, "run_times": {"this_property": ["r²SCAN single point with electric field gradients (8 atoms, 240 k-points): 13 s on 4 vCPUs (Intel Xeon).", "r²SCAN single point (8 atoms, 240 k-points): 15 s on 4 vCPUs (Intel Xeon).", "Together these used 1.9 vCPU-minutes."]}}